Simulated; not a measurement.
{"formula": "Zr2CrRh", "space_group": "P4/mmm", "property": "optical response and colour of a metal", "method": {"name": "r²SCAN", "program": "dft", "known_error": "In our tests on 21 metals, its reflectance near 633 nm missed the measured one by 4 percentage points in the median, but by 19 to 28 in copper, TiN and AuAl₂, and in an earlier test by 38 in VN."}, "notes": ["The spectrum is that of independent particles, without local fields or spin–orbit coupling. The free electrons' damping isn't calculated, but taken as 0.1 eV. The transitions between bands are smeared by 0.1 eV, and their lifetimes, which would smooth peaks and dips, are left out.", "A reflectance is a flat surface's at normal incidence, and the colour is that of its mirror reflection in daylight. They and ε are means over polarisations. The film is free-standing and has that mean ε, and the sunlight is AM1.5G. The sphere is far smaller than the wavelength, and a value for a range is a mean over photon energy. The dip is the lowest clear local minimum from 390 to 750 nm, and its place is only rough.", "These are the figures of the magnetic order that is given, and can change much with that order. The plasma energy and colour can be far off if the moments are false.", "The lowest plasmon is taken as the first energy at which ε₁ rises through zero with an ε₂ under 2, or under 5 if that zero is sharp. The strongest peak of energy loss can lie far higher. Over 8 eV ε₁ often grazes zero, so the plasmon can be many eV wide, and another zero could have counted. Its energy hasn't been tested against measurement.", "The remaining notes are on the crystal's structure and ground state.", "r²SCAN puts the magnetic metals Cr, Fe and Co too low in energy beside many of their compounds, so one that has been made can seem unstable, most of all where that element is among its competing phases.", "r²SCAN can give a metal moments that are too large, or that the real one lacks, and can choose the wrong order."], "values": {"unscreened_plasma_energy_of_free_electrons_eV": 2.95, "least_unscreened_plasma_energy_over_polarisations_eV": 1.65, "polarisation_of_plasmon_and_onset": "across c", "lowest_plasmon_eV": 11.52, "interband_onset_eV": null, "reflectance_percent": {"450 nm": 48, "550 nm": 53, "633 nm": 61, "650 nm": 61}, "permittivity_at_633_nm": {"ε1": -5.0, "ε2": 24}, "dip_in_reflectance": {"wavelength_nm": 410, "reflectance_percent": 47}, "interband_ε2": {"0.5 eV": 84, "0.75 eV": 68, "1 eV": 54, "1.25 eV": 39, "1.5 eV": 35, "2 eV": 23, "3 eV": 16, "5 eV": 13}, "plasmonic_quality_−ε1/ε2_at_633_nm": 0.21, "colour_CIELAB": {"L*": 79, "a*": 4, "b*": 6, "C*": 8}, "sunlight_absorbed_by_an_opaque_piece_percent": 40, "daylight_through_a_10_nm_film_percent": 24, "width_of_hyperbolic_range_eV": 0.0, "absorption_of_a_small_sphere_in_water_um2_per_um3": {"400 to 700 nm": 14, "700 to 1350 nm": 3.9}, "mean_interband_ε2_from_800_to_2500_nm": 54}, "structure": {"cell": {"a": 3.261, "c": 6.594}, "sites": [["Zr", "2g", 0, 0, 0.2506], ["Cr", "1c", 0.5, 0.5, 0], ["Rh", "1d", 0.5, 0.5, 0.5]], "relaxed_in": "r²SCAN", "starting_structure": "a calculated one from the Alexandria database"}, "ground_state": {"method": "r²SCAN", "program": "dft", "energy_above_hull_meV_per_atom": 86, "magnetic_order": "antiferromagnetic"}, "notes_on_the_results": {"notes": ["The free electrons' plasma energy is 2.95 eV (3.4 across c and 1.7 along c). The plasmon is given for light polarised across c, where the crystal conducts best. That polarisation's ε₁ first rises through zero at 0.37 eV, but with an ε₂ of 109 that is too damped to count as a plasmon. The lowest zero that is sharp, or has little loss, is the plasmon at 11.52 eV.", "For light polarised across c, the ε₂ of the transitions between bands is already over 1 at 0.3 eV, the lowest energy that is looked at, so no onset is given. A clear window, in which it stays under 1 just above the plasmon, is looked for only where the plasmon lies under 5 eV.", "The absorption of a small sphere of it in water has no strong, clear peak between 0.5 and 5 eV, but rises to 41 μm² per μm³ by 5 eV. The sphere's plasmon needs ε₁ near −3.5 and a small ε₂.", "From 0.67 eV to 1.67 eV, ε₁ is negative for one polarisation and positive for another, and that is the widest of several such stretches. But to count as hyperbolic it has to be larger in size than ε₂ in both, and no such range is 0.05 eV wide. Within that stretch it comes nearest at 1.03 eV, where ε is −13 + 50i across c and 15 + 55i along c."]}, "run_times": {"this_property": ["r²SCAN single point with independent-particle optics (8 atoms, 1,536 k-points, 768-point k-mesh for the optics, 139 bands, k·p interpolation between the k-points, spin-polarised): 69 s on 16 vCPUs (Intel Xeon)."]}}